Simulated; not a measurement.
{"subject": "InP with Mg on 3.12% of the In sites (6.1×10²⁰ cm⁻³)", "series": ["Dopants on 3.12% of the In sites of InP (6.1×10²⁰ cm⁻³)", "Mg on In in InP"], "host": {"name": "InP", "space_group": "F-43m", "conventional_vectors_ang": {"a": [5.886, 0.0, 0.0], "b": [0.0, 5.886, 0.0], "c": [0.0, 0.0, 5.886]}, "about": "Its lattice was relaxed beforehand in our DFT code, with r²SCAN+rVV10.", "conduction_edge_at": "Γ", "valence_edge_at": "Γ"}, "cell": {"about": "One neutral dopant in a periodic cell with the undoped lattice, so the dopants form an ordered array, all of them substitutional, with no pairs, clusters or compensating defects. It doesn't show whether so much can be dissolved, or how much of it would be active in a real sample. In particular, one neutral dopant can't form a negative DX centre by taking another's electron.", "formula": "In31P32Mg", "nearest_dopants_apart_ang": 11.8, "vectors_ang": [[11.771, 0.0, 0.0], [0.0, 11.771, 0.0], [0.0, 0.0, 11.771]]}, "structure": {"method": "r²SCAN in VASP 6.6.1 (our patched build), on a k-mesh of 3×3×3, through Γ, with our own optimiser. PBEsol first relaxed 6 starts with no symmetry in a cell of 64 atoms: the dopant on its site, with its neighbours moved out or in, with a bond broken in either of two ways, and shaken. r²SCAN then relaxed the lowest few there, each with the symmetry that it nearly had, and the best once more with no symmetry and a bond stretched. A form with less symmetry is taken only if it's lower by about 0.03 eV. In r²SCAN, a dopant whose valence differs from the replaced atom's began with a moment, and unless one is given lost it, or was lower without it. A hybrid's own relaxation, which wasn't run, might trap a carrier that this leaves free.", "site": "In site, beside 4 P", "point_group": "-43m", "keeps_the_site's_symmetry": true, "dopant's_move_ang": 0.0, "bonds_ang": ["P 2.516", "P 2.516", "P 2.516", "P 2.516"], "the_replaced_atom's_bonds_ang": ["P 2.549", "P 2.549", "P 2.549", "P 2.549"], "atoms_near_the_dopant_ang": ["Mg 0.000 0.000 0.000", "P 1.452 1.452 1.452", "P 1.452 -1.453 -1.453", "P -1.453 1.452 -1.453", "P -1.453 -1.453 1.452", "In 0.026 2.926 2.926", "In -0.026 2.926 -2.926", "In -0.026 -2.926 2.926", "In 0.026 -2.926 -2.926", "In 2.926 0.026 2.926", "In 2.926 -0.026 -2.926", "In 2.926 2.926 0.026", "In 2.926 -2.926 -0.026", "In -2.926 -0.026 2.926", "In -2.926 0.026 -2.926", "In -2.926 2.926 -0.026", "In -2.926 -2.926 0.026"]}, "lattice_strain": {"method": "r²SCAN in VASP 6.6.1 (our patched build): the doped cell's stress, less the undoped cell's and corrected for the plane waves' cutoff and the forces left on its atoms, over the host's stiffness. This is the strain that would free the cell, to first order, averaged over the dopant's orientations. It includes the free carriers' own effect. The bands below are at the undoped lattice, and the gap's further change is the undoped host's under this strain, in r²SCAN.", "known_error": "Against measured lattices, for 17 dopants in Si, Ge, diamond, GaAs, GaSb and two oxides, the median error in the strain over the dopants' density was 0.25 Å³, or 9%, with every sign right, which passed our check. In those oxides, Nb's in SrTiO₃ was 1% too large, and Sn's in In₂O₃ 37% too small. It has no layered host.", "mean_linear_strain_percent": -0.075, "linear_strain_over_the_dopants'_density_ang3": -1.23, "gap's_further_change_eV": 0.013}, "bands": {"method": "Each method is a self-consistent run in VASP 6.6.1 (our patched build) on the structure above, with a Gaussian smearing of 0.08 eV and no spin–orbit coupling. Our own script unfolds its orbitals by projecting them on the host's Bloch states. A doped cell's band edge is where most of the weight of the host's edge state has gone, so the dopant's own states may lie in the gap beyond it. Where the dopant splits degenerate states, an edge or valley is the mean of those that fold onto one k-point of the cell. Changes are from the same cell with no dopant, and an edge's own shift is against the mean potential at the cores of the host's atoms beyond the dopant's neighbours. A share on an atom is that of the weight within all the atoms' spheres. Carriers count as free where over half of their orbital (or 35%, if that gives a whole number of them) lies on the host's few states nearest the edge, or nearly all on its nearest dozen, and the edge itself holds some. Two filled orbitals that share one such state evenly count as one. The plane waves reach 330 eV, with the PAW files In_d_GW, Mg_GW and P_GW. The undoped host's Fermi surface for that many carriers comes from fine k-meshes of its primitive cell, in the same method, at 0 K, and gives the rigid bands' values. The unfolded band's shift and slope at 4 pairs of k-points then give the values with the dopant, and those with the same carriers in a uniform background in its place. Those points lie away from the array's Bragg planes, on HSE06's surface for the nearest of 0.5, 1, 2 or 3 carriers in the cell. An ordered array also slows an orbital just by mixing in the host's states that it folds nearby, as a random alloy wouldn't. So the slope is divided by that which the same mixture of up to 14 of the nearest would have in the rigid bands. The Fermi level and the edges keep the array's repulsion between those states, except among nearly level ones, whose mean is taken. The optical mass is ne²/ε₀ωp², with ωp unscreened, so a measured plasma edge lies lower by about √ε∞. It has no enhancement by phonons. None of these functionals has the carriers' dynamical screening, which narrows a real doped crystal's gap, and only the hybrid has part of their exchange. The absorption edge is the lowest vertical transition that the carriers don't block, whether or not it's allowed, with no excitons or band tails. The band that holds no carriers is taken to shift as its edge does. The array folds host states near the valence edge onto each other, and the dopant's self-consistent potential mixes them. The scattering potential is the root-mean-square matrix element between those that first become nearly level, about 0.23 eV from the edge and 0.53 Å⁻¹ apart, times the cell's volume. Where a second band is nearly level at the same wavevector, the mean includes the element with it too, which may be zero by symmetry. In the Born approximation the rate of scattering between them goes as its square. It isn't a mobility, and says nothing of scattering between other states. It's left out where the dopant mixes them strongly with further levels.", "known_error": "The masses missed our check against measured plasma energies: for 10 pairs of host and dopant, HSE06's median error was 32%, and the meta-GGAs' 19 to 34%. In HSE06, Mo in In₂O₃ got no mass, and counts as a miss. P in Ge was within 1%, Sn in In₂O₃ about 10% too light, C in GaAs 45% too heavy, and Nb in SrTiO₃ 65% too light. Two labs' masses for Al in ZnO themselves differ by a factor of 1.8. The rise of the absorption edge, or of the Fermi level over the valence edge, missed our check: for 10 donors in oxides and GaN, HSE06's was always above the measured one, by a median of 0.24 eV, or 82%, and the meta-GGAs' by 0.23 to 0.29 eV. It had the right order in 39 of the 41 pairs of one lab's samples that differ by over 0.05 eV. The gap's narrowing by carriers missed our check: for Si in β-Ga₂O₃ and Zn in GaAs, HSE06 gave only about 12% of that inferred from measurements, and the meta-GGAs about 5%. In our tests on F in ZnO and Al in Si, a cutoff of 620 eV with finer grids moved the meta-GGAs' change of gap, Fermi level and mass by at most 1%. For Al in 54 atoms of Si, a finer k-mesh moved HSE06's by 3%, 1% and under 1%. The array's shape matters. For 147 dopants in two shapes of cell, scaled to one concentration, r²SCAN's change of gap differed by a median of 0.012 eV (28% of it), and for one in ten by over 0.04 eV, or more than its own size. Between two shapes of cell, for 120 donors and acceptors in r²SCAN, the dopant's effect on the Fermi level differed by a median of 0.006 eV (2% of its depth), and for one in ten by over 0.04 eV (9%). Its effect on the mass differed by under 4% of the mass for nine in ten. ", "HSE06, a screened hybrid": {"k_mesh": "2×2×2, shifted off Γ", "spin": "It was run without spin.", "outcome": "Each dopant gives 1 free hole to the host's valence band, or 6.1×10²⁰ cm⁻³.", "undoped_gap_eV": 1.393, "gap_change_eV": 0.03, "conduction_edge": {"shift_eV": 0.081, "weight_kept_percent": 98, "on_the_dopant_percent": 0.2}, "valence_edge": {"shift_eV": 0.051, "weight_kept_percent": 99, "on_the_dopant_percent": 0.3}, "free_holes": {"with_the_dopant": {"fermi_level_below_the_valence_edge_eV": 0.178, "fermi_level_below_the_conduction_edge_eV": 1.601, "absorption_edge's_rise_eV": 0.353, "optical_mass_in_electron_masses": 0.498, "unscreened_plasma_energy_eV": 1.3}, "undoped_in_a_uniform_background": {"gap_change_eV": -0.007, "fermi_level_below_the_valence_edge_eV": 0.185, "absorption_edge's_rise_eV": 0.322, "optical_mass_in_electron_masses": 0.486, "unscreened_plasma_energy_eV": 1.32}, "undoped_with_rigid_bands": {"fermi_level_below_the_valence_edge_eV": 0.182, "absorption_edge's_rise_eV": 0.327, "optical_mass_in_electron_masses": 0.487, "unscreened_plasma_energy_eV": 1.32, "states_at_the_fermi_level_per_eV_cm3": 5.1e+21}}, "band_at_the_fermi_surface": {"slope_over_the_undoped_band's": 0.98, "at_each_pair_of_k_points": [0.98, 0.98, 0.98, 0.98], "with_only_the_seven_nearest_put_down_to_the_array": 0.98, "with_the_array's_own_slowing": 0.97, "weight_kept_percent": 99, "on_the_dopant_percent": 0.3, "on_the_replaced_atom_when_undoped_percent": 0.8}, "scattering_potential_for_holes_eV_ang3": 18.0}, "r²SCAN, a meta-GGA": {"k_mesh": "6×6×6, shifted off Γ", "spin": "It was run without spin.", "outcome": "Each dopant gives 1 free hole to the host's valence band, or 6.1×10²⁰ cm⁻³.", "gap_change_eV": 0.05, "conduction_edge": {"shift_eV": 0.082, "weight_kept_percent": 97, "on_the_dopant_percent": 0.2}, "valence_edge": {"shift_eV": 0.032, "weight_kept_percent": 99, "on_the_dopant_percent": 0.3}, "free_holes": {"with_the_dopant": {"fermi_level_below_the_valence_edge_eV": 0.168, "fermi_level_below_the_conduction_edge_eV": 1.293, "absorption_edge's_rise_eV": 0.358, "optical_mass_in_electron_masses": 0.52, "unscreened_plasma_energy_eV": 1.28}, "undoped_in_a_uniform_background": {"gap_change_eV": 0.012, "fermi_level_below_the_valence_edge_eV": 0.175, "absorption_edge's_rise_eV": 0.328, "optical_mass_in_electron_masses": 0.505, "unscreened_plasma_energy_eV": 1.29}, "undoped_with_rigid_bands": {"fermi_level_below_the_valence_edge_eV": 0.175, "absorption_edge's_rise_eV": 0.316, "optical_mass_in_electron_masses": 0.502, "unscreened_plasma_energy_eV": 1.3, "states_at_the_fermi_level_per_eV_cm3": 5.3e+21}, "rigid_bands'_change_with_spin_orbit_coupling": {"fermi_level's_depth_eV": 0.028, "optical_mass_percent": 8}}, "band_at_the_fermi_surface": {"slope_over_the_undoped_band's": 0.97, "at_each_pair_of_k_points": [0.97, 0.97, 0.97, 0.97], "with_only_the_seven_nearest_put_down_to_the_array": 0.96, "with_the_array's_own_slowing": 0.96, "weight_kept_percent": 98, "on_the_dopant_percent": 0.3, "on_the_replaced_atom_when_undoped_percent": 0.8}, "scattering_potential_for_holes_eV_ang3": 19.0}, "TASK, a meta-GGA made for band gaps": {"k_mesh": "6×6×6, shifted off Γ", "spin": "It was run without spin.", "outcome": "Each dopant gives 1 free hole to the host's valence band, or 6.1×10²⁰ cm⁻³.", "gap_change_eV": 0.049, "conduction_edge": {"shift_eV": 0.083, "weight_kept_percent": 96, "on_the_dopant_percent": 0.1}, "valence_edge": {"shift_eV": 0.034, "weight_kept_percent": 99, "on_the_dopant_percent": 0.2}, "free_holes": {"with_the_dopant": {"fermi_level_below_the_valence_edge_eV": 0.175, "fermi_level_below_the_conduction_edge_eV": 2.038, "absorption_edge's_rise_eV": 0.355, "optical_mass_in_electron_masses": 0.507, "unscreened_plasma_energy_eV": 1.29}, "undoped_in_a_uniform_background": {"gap_change_eV": 0.015, "fermi_level_below_the_valence_edge_eV": 0.182, "absorption_edge's_rise_eV": 0.328, "optical_mass_in_electron_masses": 0.491, "unscreened_plasma_energy_eV": 1.31}, "undoped_with_rigid_bands": {"fermi_level_below_the_valence_edge_eV": 0.183, "absorption_edge's_rise_eV": 0.315, "optical_mass_in_electron_masses": 0.489, "unscreened_plasma_energy_eV": 1.32, "states_at_the_fermi_level_per_eV_cm3": 5.1e+21}}, "band_at_the_fermi_surface": {"slope_over_the_undoped_band's": 0.96, "at_each_pair_of_k_points": [0.96, 0.96, 0.96, 0.96], "with_only_the_seven_nearest_put_down_to_the_array": 0.96, "with_the_array's_own_slowing": 0.96, "weight_kept_percent": 98, "on_the_dopant_percent": 0.3, "on_the_replaced_atom_when_undoped_percent": 0.8}, "scattering_potential_for_holes_eV_ang3": 19.0}, "LAK, a meta-GGA made for gaps and bonding": {"k_mesh": "6×6×6, shifted off Γ", "spin": "It was run without spin.", "outcome": "Each dopant gives 1 free hole to the host's valence band, or 6.1×10²⁰ cm⁻³.", "gap_change_eV": 0.043, "conduction_edge": {"shift_eV": 0.078, "weight_kept_percent": 98, "on_the_dopant_percent": 0.2}, "valence_edge": {"shift_eV": 0.036, "weight_kept_percent": 99, "on_the_dopant_percent": 0.3}, "free_holes": {"with_the_dopant": {"fermi_level_below_the_valence_edge_eV": 0.158, "fermi_level_below_the_conduction_edge_eV": 1.799, "absorption_edge's_rise_eV": 0.328, "optical_mass_in_electron_masses": 0.56, "unscreened_plasma_energy_eV": 1.23}, "undoped_in_a_uniform_background": {"gap_change_eV": 0.009, "fermi_level_below_the_valence_edge_eV": 0.165, "absorption_edge's_rise_eV": 0.301, "optical_mass_in_electron_masses": 0.544, "unscreened_plasma_energy_eV": 1.25}, "undoped_with_rigid_bands": {"fermi_level_below_the_valence_edge_eV": 0.166, "absorption_edge's_rise_eV": 0.292, "optical_mass_in_electron_masses": 0.541, "unscreened_plasma_energy_eV": 1.25, "states_at_the_fermi_level_per_eV_cm3": 5.7e+21}}, "band_at_the_fermi_surface": {"slope_over_the_undoped_band's": 0.97, "at_each_pair_of_k_points": [0.97, 0.97, 0.97, 0.97], "with_only_the_seven_nearest_put_down_to_the_array": 0.96, "with_the_array's_own_slowing": 0.96, "weight_kept_percent": 98, "on_the_dopant_percent": 0.3, "on_the_replaced_atom_when_undoped_percent": 0.8}, "scattering_potential_for_holes_eV_ang3": 19.0}, "agreement": "The methods agree on the number of free carriers. At the undoped lattice the gap widens in HSE06, r²SCAN, TASK and LAK. Against the rigid bands', the optical mass changes by no more than 8% in HSE06, r²SCAN, TASK and LAK."}, "run_times": ["PBEsol relaxation of a doped cell in VASP, 6 runs (64 atoms): 165 to 510 s each on 8 vCPUs (AMD EPYC, Intel Xeon).", "r²SCAN relaxation of a doped cell in VASP, 2 runs (64 atoms): 698 to 2,737 s each on 32 vCPUs (AMD EPYC).", "r²SCAN bands of the doped cell in VASP (64 atoms): 1,020 s on 32 vCPUs (AMD EPYC).", "r²SCAN stress of the doped cell in VASP (64 atoms): 891 s on 32 vCPUs (AMD EPYC).", "r²SCAN stress of the undoped cell in VASP (64 atoms): 1,333 s on 32 vCPUs (AMD EPYC).", "r²SCAN bands of the undoped cell in VASP (64 atoms): 1,182 s on 32 vCPUs (AMD EPYC).", "r²SCAN bands of the undoped cell with carriers in a uniform background in VASP (64 atoms): 959 s on 32 vCPUs (AMD EPYC).", "TASK bands of the doped cell in VASP (64 atoms): 1,783 s on 32 vCPUs (AMD EPYC).", "TASK bands of the undoped cell in VASP (64 atoms): 981 s on 32 vCPUs (AMD EPYC).", "TASK bands of the undoped cell with carriers in a uniform background in VASP (64 atoms): 972 s on 32 vCPUs (AMD EPYC).", "LAK bands of the doped cell in VASP (64 atoms): 950 s on 32 vCPUs (Intel Xeon).", "LAK bands of the undoped cell in VASP (64 atoms): 1,336 s on 32 vCPUs (AMD EPYC).", "LAK bands of the undoped cell with carriers in a uniform background in VASP (64 atoms): 1,488 s on 32 vCPUs (AMD EPYC).", "HSE06 bands of the doped cell in VASP (64 atoms): 7,277 s on 32 vCPUs (AMD EPYC).", "HSE06 bands of the undoped cell in VASP (64 atoms): 5,515 s on 32 vCPUs (Intel Xeon).", "HSE06 bands of the undoped cell with carriers in a uniform background in VASP (64 atoms): 8,140 s on 32 vCPUs (AMD EPYC)."]}